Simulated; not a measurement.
{"formula": "YFeW2O8", "space_group": "P-1", "property": "effective masses", "method": {"name": "r²SCAN+U without spin–orbit coupling or phonons, as the bare bands' conductivity masses, averaged over each edge's carriers at 300 K", "program": "The DFT code and BoltzTraP2 26.3.1"}, "notes": ["A carrier's mass is the harmonic mean over directions.", "The distance to the next band is the least at one k-point, among the states within 0.1 eV of the edge.", "Spin–orbit coupling on its heavy atoms can change the masses markedly.", "The moments are held in their order, which a real crystal may have lost at 300 K. Another order, even of nearly the same energy, can halve or double a heavy mass.", "These masses can depend strongly on the U, and with the same U two codes differed by a quarter in one of our tests. Real carriers in such a crystal may hop as small polarons, which are left out.", "The remaining notes are on the crystal's structure and ground state.", "The gap in r²SCAN+U may be too narrow, but a U on Mo or W can also open a gap in a crystal that is really a metal.", "The magnetic orders were compared without spin–orbit coupling, which is strong on W, and can change which is lowest.", "r²SCAN+U can choose the wrong magnetic order, or give one to a crystal that really has none."], "caution": "Some of these results are doubtful; see the notes after them.", "structure": {"cell": {"a": 5.047, "b": 5.713, "c": 10.049, "alpha": 90.96, "beta": 84.73, "gamma": 88.66}, "sites": [["Y", "2i", 0.229, 0.2067, 0.2613], ["Fe", "2i", 0.2507, 0.2018, 0.7348], ["W", "2i", 0.2456, 0.6812, 0.4898], ["W", "2i", 0.2497, 0.6807, 0.0063], ["O", "2i", 0.0237, 0.4429, 0.6217], ["O", "2i", 0.0447, 0.3905, 0.0951], ["O", "2i", 0.0811, 0.8706, 0.1331], ["O", "2i", 0.1275, 0.9134, 0.6157], ["O", "2i", 0.3998, 0.8778, 0.8884], ["O", "2i", 0.3913, 0.8725, 0.3526], ["O", "2i", 0.4548, 0.3865, 0.4036], ["O", "2i", 0.4667, 0.4089, 0.891]], "relaxed_in": "r²SCAN+U (U = 2.5 eV on Fe and 3 eV on W)", "starting_structure": "a calculated one from the Materials Project"}, "values": {"electron_mass_mₑ": 5.5, "electron_masses_by_direction_mₑ": {"along [1−10]": 3.5, "at 7° from [110]": 4.2, "normal to the ab plane": 39}, "electron_density_of_states_mass_mₑ": 6.6, "effective_density_of_conduction_states_at_300_K_per_cm3": 4.2e+20, "distance_to_the_next_conduction_band_of_its_spin_eV": 0.02, "hole_mass_mₑ": 8.9, "hole_masses_by_direction_mₑ": {"normal to the ac plane": 4.2, "at 19° from the normal to the bc plane": 15, "at 18° from c": 33}, "hole_density_of_states_mass_mₑ": 5.9, "effective_density_of_valence_states_at_300_K_per_cm3": 3.6e+20, "distance_to_the_next_valence_band_of_its_spin_eV": 0.69}, "ground_state": {"method": "r²SCAN+U", "program": "dft", "energy_above_hull_meV_per_atom": 32, "magnetic_order": "antiferromagnetic"}, "notes_on_the_results": {"notes": ["The magnetic cell is twice as large as the crystal's primitive cell. That folds the bands, so the next band can be the same one, brought from another wavevector.", "The remaining notes are on the crystal's structure and ground state.", "A U works against bonds between atoms of Mo or W, and favours moments in their place. In this crystal, atoms of Mo or W have moments, and their polyhedra share edges or faces. Not all such neighbours really bond. But if these do, their moments, their couplings and the gap may be false, and a form with shorter bonds may be more stable. An oxide may also seem much more stable than it is: of 36 with such moments, the U lowered the energy above the hull in 28, and by over 100 meV per atom in 11."], "on_the_method": {"known_error": "We have no test on magnets or on bands as narrow as its electrons' and holes', whose masses depend strongly on the functional and the U, and whose real carriers often hop as small polarons."}}, "run_times": {"this_property": ["r²SCAN+U single point with band energies, 6 runs (48 atoms, 80 k-points, spin-polarised): from 48 s (bands at 1 k-point) to 5.0 min (bands at 320 k-points) on 16 vCPUs (AMD EPYC), summing to 18 min.", "BoltzTraP2, band interpolation and Boltzmann transport (48 atoms, 12 bands, 561 irreducible k-points): 7 s on 4 vCPUs (AMD EPYC).", "Together these used 4.8 vCPU-hours."]}}